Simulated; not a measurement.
{"formula": "Pd2Si", "space_group": "P-62m", "property": "relaxed structure and ground state", "method": {"name": "optB86b-vdW", "program": "VASP 6.6.1", "in_general": "The crystal is relaxed with density functional theory in VASP, a plane-wave PAW code, using optB86b-vdW, a nonlocal van der Waals functional, with spin. DFT starts from a learned potential's guess (PET-MAD or PET-OMat) where that lies near the starting structure, and from the starting structure too where the guess goes far. A few collinear magnetic orders are tried wherever a moment survives, and the relaxation keeps the starting symmetry unless such an order lowers it. All this is at 0 K, for perfectly ordered crystals, without zero-point energy, spin–orbit coupling or a Hubbard U. VASP gives the energies, forces and stresses, and our own optimiser moves the atoms and the cell, with the stress corrected for the finite cutoff."}, "values": {"volume_Å3_per_atom": 14.2, "density_g_per_cm3": 9.39, "formation_energy_eV_per_atom": -0.682, "band_gap_eV": 0.0, "magnetic_order": "none"}, "structure": {"cell": {"a": 6.488, "c": 3.505}, "sites": [["Pd", "3f", 0.394, 0, 0], ["Pd", "3g", 0.7352, 0, 0.5], ["Si", "1a", 0, 0, 0], ["Si", "2d", "1/3", "2/3", 0.5]], "relaxed_in": "optB86b-vdW", "starting_structure": "a measured one from the Crystallography Open Database", "before_relaxation": {"space_group": "P-62m", "cell": {"a": 6.496, "c": 3.433}, "sites": [["Pd", "3f", 0.3938, 0, 0], ["Pd", "3g", 0.7364, 0, 0.5], ["Si", "1a", 0, 0, 0], ["Si", "2d", "1/3", "2/3", 0.5]]}}, "measured": ["Measured at an unlisted temperature: a = 6.496 Å and c = 3.433 Å (Acta Chemica Scandinavica 20, 2381, 1966; COD 9017376). The relaxed volume is 1.9% larger. In the measured cell, the relaxed fractional coordinates put every atom within 0.01 Å of its measured place."], "notes_on_the_results": {"notes": ["Relaxed Pd₂Si: space group P-62m, 9 atoms in the primitive cell, 14.20 Å³ per atom, 9.39 g/cm³", "Neighbours: Pd1 has 5 Si (1 at 2.56 and 4 at 2.66 Å) and 6 Pd (2 at 2.82 and 4 at 2.86 Å). Pd2 has 4 Si (2 at 2.42 and 2 at 2.45 Å) and 8 Pd (2 at 2.82, 4 at 2.86 and 2 at 2.98 Å) [distorted cuboctahedron]. Si1 has 9 Pd (6 at 2.45 and 3 at 2.56 Å) [tricapped trigonal prism]. Si2 has 9 Pd (3 at 2.42 and 6 at 2.66 Å). The shortest Si–Si distance is 3.51 Å.", "Formation energy: −0.682 eV per atom, from fcc Pd (space group Fm-3m, ferromagnetic in optB86b-vdW, unlike the real metal) and Si (space group Fd-3m).", "Magnetism: no moments. No lower state came from starting with parallel spins.", "Band gap (optB86b-vdW): none, so it is a metal. Its electrons could fill whole bands, but these overlap the next by at least 1.66 eV. The density of states at the Fermi level, averaged over about 0.1 eV, is 0.21 per eV per atom."]}, "run_times": {"this_calculation": ["VASP, optB86b-vdW single point, 4 runs (9 atoms): from 39 s (45 k-points, spin-polarised, light settings) to 2.8 min (225 k-points, spin-polarised, light settings) on 16 vCPUs (AMD EPYC), summing to 5.7 min.", "The learned potential PET-OMat, finite-difference Hessian to precondition DFT's relaxation, 2 runs (9 atoms): 9 s each on 4 vCPUs (AMD EPYC).", "VASP, optB86b-vdW relaxation, 2 runs (9 atoms): 3.2 min (432 k-points, 3 steps) and 3.3 min (225 k-points, 4 steps) on 16 vCPUs.", "VASP, optB86b-vdW single point with band energies (9 atoms, 396 k-points, bands at 98 k-points): 3.0 min on 16 vCPUs (Intel Xeon).", "Together these used 4.1 vCPU-hours."]}}